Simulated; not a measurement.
{"material": "amorphous Si₇₅Al₁₅Zr₁₀ oxide", "family": "silicate glasses and oxynitrides", "design": {"base": "Si", "second": "Al", "second_percent": 15, "third": "Zr", "third_percent": 10, "fourth": null, "fourth_percent": 0, "nitrogen": 0}, "nominal_atomic_percent": {"Al": 5.13, "O": 65.81, "Si": 25.64, "Zr": 3.42}, "method": "One cell of this glass, which learned potentials quenched from the melt and DFT then relaxed. One cell's values scatter about the glass's. Springs kept the hot anions from pairing. So fast a quench leaves more disorder than a real glass has, and the composition may really crystallise or unmix. VASP then calculated the cells in r²SCAN+rVV10 at one k-point, without spin. A cell counts as relaxed if no force is over 0.15 eV/Å. A learned potential proposes how the ions follow a strain or a field, and directions in which it slides are pinned. That can leave one cell's modulus a fifth too high. The moduli are Voigt's averages, an upper bound. Neighbours are counted within 1.32 times the cation's usual distance to its three nearest anions, and their means are over the cations. The mean bond length averages each kind of bond's median. The formation energy is from the elements' crystals and molecules, whose runs had their own cutoff and k-meshes, with no correction. The electrons' responses are plain r²SCAN's. The spectrum is of independent electrons on a finer mesh, with the empty bands raised by HSE06's shift. Tauc's line is fitted where α is 30,000 to 200,000 per cm, and no gap is given where it ends well below the cells' lowest transitions. The index is at 633 nm, from ε∞ in a finite field, with that spectrum's dispersion.", "check_against_measurements": {"summary": "Against measurements on dense films and bulk glasses of oxides and oxynitrides, this method's mean error, and its root-mean-square error in a change, were: density 1% low and 5% (45 cases); Young's modulus 18% low and 21% (29 cases); index 1% high and 3% (34 cases); dielectric constant κ 3% low and 37% (76 cases); Tauc gap 13% low and 23% (31 cases, and 1 with no value). Over amorphous materials of all sorts, they were 1% high and 2% for 50 bond lengths, and 1% high and 13% for 53 coordination numbers. No formation energy or thermal conductivity was compared.", "properties": {"density": {"bar": "met", "least_change_taken_as_resolved": "12%"}, "Young's modulus": {"bar": "missed, with an error in a change of 21% (23% among films), against a bar of 11% and 64% for predicting no change", "least_change_taken_as_resolved": "26%"}, "refractive index": {"bar": "missed, with an error in a change of 4.1% among films, against a bar of 3.5% and 19% for predicting no change", "least_change_taken_as_resolved": "7%"}, "dielectric constant κ": {"bar": "missed, with an error in a change of 37% (45% among films), against a bar of 15% and 90% for predicting no change", "least_change_taken_as_resolved": "45%"}, "Tauc gap": {"bar": "missed, with an error in a change of 23%, against a bar of 9% and 39% for predicting no change", "least_change_taken_as_resolved": "26%"}, "mean bond length": {"bar": "missed, with an error in a change of 2.7% among films, against a bar of 2% and 22% for predicting no change", "least_change_taken_as_resolved": "4%"}, "mean coordination number": {"bar": "missed, with an error in a change of 13% (15% among films), against a bar of 10% and 69% for predicting no change", "least_change_taken_as_resolved": "17%"}}}, "atoms_in_the_cell": {"Al": 6, "O": 67, "Si": 26, "Zr": 3}, "density_g_per_cm3": 2.583, "youngs_modulus_gpa": 74.666, "mean_coordination": 4.086, "mean_bond_length_angstrom": 1.682, "formation_energy_ev_per_atom": -3.039, "bulk_modulus_gpa": 44.274, "shear_modulus_gpa": 30.628, "failures": [], "structure_from_the_learned_potential": {"cubic_cell_side_angstrom": 11.332, "positions_angstrom": {"Al": [[4.292, 5.764, 5.459], [6.595, 4.185, 4.281], [10.482, 10.544, 2.177], [0.861, 1.307, 3.21], [7.433, 2.423, 6.25], [2.162, 9.829, 2.965]], "O": [[11.096, 6.246, 2.121], [9.007, 11.07, 8.311], [7.26, 5.58, 3.496], [2.83, 0.079, 6.785], [8.321, 9.346, 5.253], [4.922, 3.914, 1.284], [1.883, 2.131, 2.011], [3.56, 0.909, 0.42], [9.745, 0.398, 10.731], [7.894, 9.895, 10.664], [1.984, 8.157, 2.463], [6.955, 8.398, 3.302], [5.107, 1.318, 2.634], [10.934, 9.408, 0.998], [9.982, 2.84, 11.255], [5.752, 6.508, 6.002], [2.093, 0.854, 4.534], [8.767, 1.382, 6.284], [0.88, 7.243, 0.033], [1.531, 9.07, 7.534], [10.848, 8.887, 5.736], [0.392, 4.72, 0.116], [11.076, 2.265, 4.157], [4.735, 0.76, 5.191], [4.876, 5.171, 10.353], [8.898, 7.2, 6.638], [7.068, 6.828, 10.606], [6.693, 2.313, 4.512], [0.955, 1.525, 10.986], [8.945, 10.21, 2.834], [5.274, 9.418, 10.276], [9.069, 5.211, 11.126], [6.601, 2.219, 7.762], [6.884, 0.467, 9.826], [6.726, 10.987, 3.96], [4.553, 0.869, 8.677], [0.644, 10.746, 3.186], [10.531, 4.383, 9.107], [10.445, 1.936, 8.339], [1.387, 4.013, 5.216], [2.429, 10.762, 9.274], [4.421, 9.657, 7.909], [3.438, 6.644, 4.176], [5.837, 10.987, 0.88], [0.841, 6.751, 4.466], [7.475, 4.157, 5.851], [1.346, 3.528, 7.815], [3.019, 3.242, 10.987], [8.207, 7.024, 1.531], [2.367, 5.578, 1.621], [3.299, 2.601, 6.296], [4.858, 4.536, 4.221], [6.908, 5.269, 8.568], [3.258, 5.152, 6.689], [11.096, 0.163, 6.605], [5.514, 6.73, 1.95], [5.253, 7.245, 8.812], [9.626, 7.32, 4.099], [9.658, 7.704, 10.742], [10.458, 3.699, 6.464], [2.94, 8.266, 9.613], [10.394, 4.811, 4.167], [10.722, 0.933, 1.708], [2.312, 9.075, 4.67], [0.33, 9.192, 9.848], [3.602, 10.503, 2.36], [5.568, 2.692, 10.249]], "Si": [[8.588, 11.13, 9.839], [0.925, 5.968, 1.013], [11.088, 8.383, 11.141], [2.314, 3.875, 6.543], [2.313, 1.99, 0.466], [10.74, 1.449, 0.172], [5.887, 1.675, 9.056], [3.582, 11.033, 8.177], [6.359, 10.42, 10.831], [4.455, 8.583, 9.138], [6.02, 6.068, 9.643], [10.343, 4.32, 10.725], [11.149, 3.629, 4.966], [5.832, 0.97, 4.027], [3.23, 1.163, 5.599], [1.74, 9.271, 9.109], [7.754, 9.738, 3.78], [9.831, 0.803, 7.32], [2.125, 7.574, 3.956], [8.52, 6.715, 11.324], [10.805, 6.292, 3.697], [7.004, 6.928, 2.606], [11.058, 3.392, 7.945], [9.438, 8.195, 5.481], [4.464, 0.247, 1.581], [4.579, 3.724, 11.05]], "Zr": [[0.993, 10.105, 5.976], [7.385, 5.945, 6.791], [4.172, 5.395, 2.395]]}}, "structure_relaxed_by_dft": {"cubic_cell_side_angstrom": 11.288, "positions_angstrom": {"Al": [[4.294, 5.742, 5.484], [6.583, 4.176, 4.286], [10.467, 10.467, 2.186], [0.856, 1.301, 3.182], [7.424, 2.407, 6.222], [2.178, 9.759, 2.921]], "O": [[11.029, 6.244, 2.111], [9.015, 10.959, 8.263], [7.227, 5.574, 3.502], [2.828, 0.111, 6.765], [8.252, 9.346, 5.251], [4.937, 3.912, 1.289], [1.899, 2.105, 1.997], [3.55, 0.884, 0.372], [9.701, 0.334, 10.704], [7.851, 9.787, 10.591], [2.011, 8.084, 2.441], [6.884, 8.387, 3.305], [5.068, 1.352, 2.597], [10.969, 9.352, 1.005], [9.889, 2.784, 11.213], [5.78, 6.472, 5.981], [2.066, 0.869, 4.538], [8.726, 1.326, 6.242], [0.892, 7.166, 0.01], [1.498, 9.084, 7.438], [10.81, 8.98, 5.598], [0.349, 4.644, 0.159], [11.029, 2.262, 4.127], [4.718, 0.771, 5.151], [4.868, 5.147, 10.282], [8.938, 7.234, 6.646], [7.033, 6.832, 10.551], [6.675, 2.321, 4.486], [0.942, 1.519, 10.925], [8.923, 10.144, 2.82], [5.204, 9.373, 10.261], [8.988, 5.177, 11.118], [6.606, 2.211, 7.74], [6.878, 0.434, 9.772], [6.698, 10.976, 3.89], [4.535, 0.884, 8.668], [0.666, 10.684, 3.204], [10.451, 4.369, 9.092], [10.343, 1.928, 8.346], [1.364, 4.017, 5.221], [2.39, 10.723, 9.239], [4.409, 9.641, 7.879], [3.427, 6.595, 4.2], [5.846, 10.954, 0.874], [0.82, 6.747, 4.455], [7.488, 4.138, 5.836], [1.317, 3.488, 7.805], [3.026, 3.233, 10.94], [8.145, 7.023, 1.54], [2.326, 5.49, 1.658], [3.302, 2.628, 6.277], [4.844, 4.498, 4.258], [6.921, 5.247, 8.52], [3.233, 5.163, 6.713], [11.111, 0.247, 6.587], [5.45, 6.708, 1.96], [5.24, 7.223, 8.741], [9.558, 7.32, 4.089], [9.622, 7.667, 10.721], [10.386, 3.672, 6.452], [2.893, 8.218, 9.519], [10.329, 4.81, 4.172], [10.713, 0.9, 1.71], [2.352, 9.047, 4.632], [0.3, 9.131, 9.781], [3.604, 10.466, 2.341], [5.595, 2.669, 10.247]], "Si": [[8.563, 11.025, 9.784], [0.905, 5.908, 1.018], [11.067, 8.323, 11.093], [2.294, 3.881, 6.55], [2.31, 1.977, 0.441], [10.687, 1.41, 0.166], [5.887, 1.668, 9.033], [3.561, 11.01, 8.164], [6.33, 10.346, 10.783], [4.418, 8.543, 9.087], [6.008, 6.052, 9.578], [10.252, 4.276, 10.709], [11.088, 3.618, 4.956], [5.805, 0.997, 3.984], [3.225, 1.189, 5.583], [1.698, 9.233, 9.019], [7.709, 9.714, 3.763], [9.796, 0.786, 7.295], [2.131, 7.536, 3.956], [8.467, 6.696, 0.009], [10.739, 6.289, 3.688], [6.941, 6.917, 2.613], [10.985, 3.37, 7.938], [9.413, 8.228, 5.458], [4.457, 0.254, 1.55], [4.589, 3.715, 11.012]], "Zr": [[1.027, 10.165, 5.87], [7.435, 5.941, 6.76], [4.14, 5.345, 2.427]]}}, "run_times": ["melt and quench on the learned potential PET-MAD-S 1.6 (with VASP's single points, to correct its pressure), 6 runs (97 to 102 atoms): 4,886 to 8,638 s each on 4 vCPUs (AMD EPYC).", "r²SCAN+rVV10 relaxation in VASP, 6 runs (97 to 102 atoms): 337 to 609 s each on 16 vCPUs (AMD EPYC, Intel Xeon).", "r²SCAN response to a field in VASP, 4 runs (97 to 102 atoms): 1,693 to 2,090 s each on 16 vCPUs (AMD EPYC).", "r²SCAN response to a field in VASP (again, by damped steps, as the Born charges had missed their sum rule), 2 runs (100 to 102 atoms): 2,431 to 2,758 s each on 16 vCPUs (AMD EPYC).", "r²SCAN+rVV10 force constants in VASP, 4 runs (97 to 102 atoms): 463 to 826 s each on 16 vCPUs (AMD EPYC).", "r²SCAN+rVV10 elastic constants in VASP, 6 runs (97 to 102 atoms): 742 to 1,256 s each on 16 vCPUs (AMD EPYC, Intel Xeon).", "HSE06 levels in VASP, 4 runs (97 to 102 atoms): 135 to 471 s each on 16 vCPUs (AMD EPYC).", "r²SCAN optical spectrum in VASP, 4 runs (97 to 102 atoms): 472 to 677 s each on 16 vCPUs (AMD EPYC, Intel Xeon)."]}